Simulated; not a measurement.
{"formula": "Au8Zn2Al", "space_group": "C2/m", "property": "orbital make-up of the electronic states", "method": {"name": "r²SCAN, with Löwdin's projections of the states", "program": "our DFT code", "known_error": "In our tests on 61 crystals, our DFT code and VASP agreed within 0.05 eV on a centre and 1 point on a share nine times in ten, but another choice of orbitals often changes a share by 10 to 60% of itself, and typically moves a centre by 0.1 eV, or by 0.3 for an early metal's d and 0.7 for a metal's p."}, "notes": ["Our DFT code projects the states on free atoms' orbitals, made orthogonal by Löwdin's method, and our own script averages over energy, so counts and shares are approximate.", "A shell's centre is the mean energy of the middle 80% of its filled states, over all its element's atoms, and its marks are the means around their 10% and 90% points. Its count includes its share of the bonds, so a formally empty shell has one too.", "In our tests against measurement (in arXiv:1505.05245 and arXiv:2007.11150), r²SCAN put the d states of Zn and Cd 1.6 to 3.2 eV too high.", "Energies are from the Fermi level, and states are counted down to −12 eV, or −17 for Zn 3d and Al 3p. A shell may have gaps between its marks, so its centre is a mean and needn't be a level. Weight in a distant band can pull a mark far out, and the centre too.", "Densities of states are of both spins, and are converged to about 5%, except beside narrow peaks and in dips. Those at the Fermi level are averaged over about 0.1 eV, so beside a steep edge they take in its tail.", "These states are calculated without spin–orbit coupling, which would split Au 5d."], "caution": "Some of these results are doubtful; see the notes after them.", "values": {"filled_shells": {"Au 5d": {"electrons_per_atom": 9.7, "centre_eV": -4.78, "lower_mark_eV": -6.7, "upper_mark_eV": -3.0}, "Zn 3d": {"electrons_per_atom": 10.0, "centre_eV": -7.73, "lower_mark_eV": -8.0, "upper_mark_eV": -6.5}, "Al 3p": {"electrons_per_atom": 2.6, "centre_eV": -4.44, "lower_mark_eV": -7.8, "upper_mark_eV": -0.7}}, "states_at_the_fermi_level_per_eV_per_atom": 0.27, "mean_states_per_eV_per_atom_in_ranges_from_the_fermi_level": {"−1.5 to 0 eV": 0.27, "−0.3 to 0 eV": 0.25, "0 to 0.3 eV": 0.27, "0 to 1.5 eV": 0.25}, "shares_at_the_fermi_level_percent": {"Au 5d": 20, "Al 3p": 13, "the rest": 67}, "states_at_the_fermi_level_per_eV_per_atom_of_its_element": {"Au 5d": 0.074, "Zn 3d": 0.005, "Al 3p": 0.39}}, "structure": {"cell": {"a": 14.645, "b": 4.29, "c": 6.473, "beta": 113.69}, "sites": [["Au", "4i", 0.1174, 0, 0.428], ["Au", "4i", 0.1564, 0, 0.9038], ["Au", "4i", 0.3213, 0, 0.7763], ["Au", "4i", 0.4832, 0, 0.249], ["Zn", "4i", 0.309, 0, 0.3235], ["Al", "2a", 0, 0, 0]], "relaxed_in": "r²SCAN", "starting_structure": "a calculated one from the Alexandria database"}, "ground_state": {"method": "r²SCAN", "program": "our DFT code", "energy_above_hull_meV_per_atom": 15, "magnetic_order": "none"}, "notes_on_the_results": {"notes": ["Within 1.5 eV of the Fermi level the density of states, per eV and atom and averaged over about 0.1 eV, is highest (0.33) at the lower end of that range. Within 1.5 eV of the Fermi level it is lowest (0.22) at the upper end of that range.", "The rest of the states lies in shells that aren't named, such as most elements' outer s, or in no orbital, as between the atoms. At the Fermi level it is so large that the named shells are a poor description. Most metals' empty p shells aren't projected on, so their neighbours' counts and shares take in part of that weight."]}, "run_times": {"this_property": ["Our DFT code, r²SCAN single point with density of states (11 atoms, 486 k-points, 2,816-point k-mesh for the density of states): 68 s on 16 vCPUs (AMD EPYC)."]}}